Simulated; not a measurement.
{"formula": "Rb3Ac2BiS6", "space_group": "C2/m", "property": "point defect", "of": {"defect": "Bi on Ac's site"}, "method": {"name": "DD-RSH-CAM supercell at one k-point, with the atoms held where r²SCAN+rVV10 left them after a search in PBEsol, and corrected for its size", "program": "VASP 6.6.1, with our DFT code for the band gap and the permittivities, and pydefect 0.10.1 for the correction", "known_error": "This sort of defect wasn't checked systematically, but donors' levels deeper than 0.1 eV were 0.4 eV from measured ones on average, and anion vacancies' 0.2 eV."}, "notes": ["Charges from +2 to −4 were calculated, in a supercell of 48 atoms whose images lie 11.8 Å apart. There, at one mean-value k-point, away from Γ, VASP relaxed 27 defect structures with PBEsol, and then, with r²SCAN+rVV10, the best at each charge that the defect held. A relaxation stops, often at its first step in the second functional, once it is predicted to gain under 4 meV more in the first or 8 meV in the second, and that gain is counted. One that runs out of steps may have up to 50 meV left. The size correction (after Kumagai and Oba) uses a static permittivity of 9 to 22 by axis.", "VASP then ran DD-RSH-CAM on seven of the defect's structures and on the perfect cell, with the atoms held. Those are the states that were stable in r²SCAN or might become so, and the hybrid hasn't tested any other charge. The valence-band top is the perfect cell's highest level, moved by r²SCAN's step from its k-point to the true top, and the gap of 4.3 eV is DD-RSH-CAM's by our DFT code. These values leave out spin–orbit coupling, which narrows the ground state's gap by 0.53 eV. DD-RSH-CAM's share of exact exchange falls from 100% at short range to 21% at long range, which is the inverse of the crystal's electronic permittivity, and is half way between at 0.4 Å.", "Only the nearest neighbours are listed, so longer bonds may be left out.", "The remaining notes are on the crystal's structure and ground state.", "Without spin–orbit coupling, the gap in r²SCAN+rVV10 of a compound of Pb, Bi or Po can be far wider than the real one, as it is in PbTe and Bi₂Te₃.", "With spin–orbit coupling a gap in r²SCAN+rVV10 is usually too narrow, so it needn't be nearer the real one than the gap without."], "caution": "Some of these results are doubtful; see the notes after them.", "structure": {"cell": {"a": 7.508, "b": 13.004, "c": 8.04, "beta": 108.14}, "sites": [["Rb", "2a", 0, 0, 0], ["Rb", "4g", 0, 0.3337, 0], ["Bi", "2d", 0, 0.5, 0.5], ["Ac", "4h", 0, 0.1667, 0.5], ["S", "4i", 0.2467, 0, 0.7055], ["S", "8j", 0.2295, 0.3391, 0.7059]], "relaxed_in": "r²SCAN+rVV10", "starting_structure": "a calculated one from the Alexandria database"}, "values": {"host_band_gap_eV": 4.34, "stable_charges": null, "transition_levels": [{"charges": "+2/+1", "above_valence_band_eV": null, "below_conduction_band_eV": null}, {"charges": "+1/0", "above_valence_band_eV": null, "below_conduction_band_eV": null}, {"charges": "0/-4", "above_valence_band_eV": 3.27, "below_conduction_band_eV": 1.07}]}, "ground_state": {"method": "r²SCAN+rVV10", "program": "our DFT code", "energy_above_hull_meV_per_atom": 3, "magnetic_order": "none"}, "notes_on_the_results": {"notes": ["The study in r²SCAN has these doubts. At a charge of +1, but for the move of the valence-band top to HSE06's, holes are bound hardly more deeply than in the perfect crystal, if at all, and may lie on the host. So that charge isn't counted. Whether a charge more positive than 0 is stable isn't known, since that turns on an energy that this method can't give. The hybrid ran only on its structures, so a level beside a charge of +1 isn't settled here either.", "As the Fermi level rises through the gap, the defect's charge seems to go from +2 to +1, then 0, then −4. (+2/+1) isn't settled, and came out 0.32 eV above the valence-band top and 4.02 eV below the conduction-band bottom. (+1/0) isn't settled, and came out 0.63 eV above the valence-band top and 3.70 eV below the conduction-band bottom. (0/−4) lies 3.27 eV above the valence-band top and 1.07 eV below the conduction-band bottom. It takes more than one electron at once (negative U), and there the charge −1 lies 0.30 eV higher, −2 lies 0.25 eV higher and −3 lies 0.29 eV higher.", "Counting from the valence-band top, the study from r²SCAN+rVV10's energies, in HSE06's gap of 3.8 eV, has (+2/+1) at 0.13 eV; (+1/0) at 0.36 eV; (0/−4) at 2.98 eV. That puts (+2/+1) 3.63 eV, (+1/0) 3.39 eV and (0/−4) 0.78 eV below HSE06's conduction-band bottom. Not all of that study's levels are settled.", "At a charge of +2, it has 6 S at 2.76 to 2.83 Å, where Ac had 6 S at 2.99 Å. At a charge of +1, with one unpaired electron and 84% of the atoms' spin on six S, it has 6 S at 2.80 to 2.85 Å, where Ac had 6 S at 2.99 Å. At a charge of 0, it has 6 S at 2.88 to 2.90 Å, where Ac had 6 S at 2.99 Å. At a charge of −4, it has 2 S at 2.68 to 3.01 Å and 1 Bi at 2.94 Å, where Ac had 6 S at 2.99 Å (of which 4 S are now 3.75 to 4.29 Å away), and lies 1.4 Å off the site, and one S atom has moved 1.0 Å away from the defect's site.", "At a charge of −4 at least one starting structure didn't settle, or rearranged the whole cell, and is left out."]}, "run_times": {"this_property": ["Our DFT code, r²SCAN DFPT permittivity and Born charges with their ground state (12 atoms, 3×3×3 k-mesh, 4×4×4 k-mesh for the field's response in a reduced basis, 384-point k-mesh for the sum of the electric susceptibility): 98 s on 16 vCPUs (AMD EPYC).", "Our DFT code, RPA@r²SCAN dielectric matrix at one q-point with its ground state (12 atoms, 1 k-point, 1,556 empty bands, 150 eV screening cutoff): 16 s on 16 vCPUs (AMD EPYC).", "Our DFT code, DD-RSH-CAM single point (12 atoms, 18 k-points): 96 s on 16 vCPUs (Intel Xeon).", "Our DFT code, DD-RSH-CAM's screened stand-in single point with band energies (12 atoms, 18 k-points, bands at 6 k-points): 5.1 min on 16 vCPUs (Intel Xeon).", "Our DFT code, r²SCAN single point, 2 runs (12 atoms): 9 s (3×3×3 k-mesh) and 23 s (5×5×5 k-mesh) on 4 vCPUs (AMD EPYC).", "Our DFT code, r²SCAN single point with band energies, 3 runs (12 atoms, 3×3×3 k-mesh): from 13 s (bands at 75 k-points) to 14 s (bands at 78 k-points) on 16 vCPUs (AMD EPYC), summing to 40 s.", "Our DFT code, r²SCAN single point with band energies (12 atoms, 63 k-points, bands at 4 k-points): 28 s on 4 vCPUs (AMD EPYC).", "Our DFT code, HSE06 single point with band energies (12 atoms, 18 k-points, bands at 6 k-points): 3.9 min on 16 vCPUs (AMD EPYC).", "Our DFT code, r²SCAN DFPT Γ-point phonons, permittivity and Born charges with their ground state (12 atoms, 3×3×3 k-mesh, 4×4×4 k-mesh for the field's response in a reduced basis, 384-point k-mesh for the sum of the electric susceptibility): 3.8 min on 16 vCPUs (AMD EPYC).", "pydefect, finite-size charge corrections, 33 runs: 2 to 3 s each on 4 vCPUs (AMD EPYC), summing to 69 s.", "Its runs, timed or not, include those on the perfect crystal, and the semilocal search for the defect's structures."]}}